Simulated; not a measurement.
{"series": "A film of a wurtzite-type crystal (0001), 12 cation planes thick, at the polar bulk's lattice, between Ti-ended TiN(111) electrodes", "what_changes": "the film", "about": "These values are gathered from the members' own records, and the series may have further members that aren't given here. A pair of members is compared in the methods that have both. The methods disagree on it if two put it in opposite orders, each by more than any stated margin, and it's otherwise too close to tell if one is within that margin. Signs are counted likewise. A percentage is null where the mean size is within the margin. Agreement between methods doesn't show that they're right.", "quantities": [{"quantity": "the electron barrier at the top electrode, with the polarisation pointing towards it, with HSE06's band edges, in eV", "methods_and_checks": ["Each is a shorted, periodic stack at 0 K, relaxed in r²SCAN+rVV10 in VASP from one domain, with interfaces that the learned potential PET-MAD proposed. The other methods are single points on that structure. The electrodes are strained onto the film, by amounts and in cells that can differ between members. An alloy is one ordered arrangement. A stack with an electrode of pure Fe, Co or Ni has collinear spin, and any other has no spin, even if it's magnetic. A barrier is the distance from the Fermi level to the film's band edge, extrapolated to its outermost cations along the straight line of the electrostatic potential at its middle's atoms, whose slope is the field. In a polar (001) fluorite that line is fitted with a tail from each face, which falls to 31% a plane, so its field is the one that the middle would have without the faces' distortions. The values with HSE06's edges are r²SCAN+rVV10's, moved by HSE06's shift of the edge in the film's bulk, so for one bulk their changes are r²SCAN+rVV10's own. These ideal interfaces miss our marks against measured ones, which are rough, oxidised and full of defects. Our 52 barriers with HSE06's edges are a mean of 0.6 eV (28%) off, counting three that we couldn't calculate as wholly wrong, and their changes between electrodes 0.47 eV (94%), with 71% of signs right. In GaN the Fermi level always came out too near the valence band, by up to 1.2 eV. In our own tests, HSE06 in the whole stack differed from its edges alone by a mean of 0.15 eV, and by up to 0.7 (25%). An electrode twice as thick moved two stacks' barriers by up to 0.07 eV (3%), and Quantum ESPRESSO matched VASP's PBEsol barriers to a mean of 0.01 eV (under 1%). Faces of nearly the same energy can have very different barriers, and the search can miss a lower one. Between HfO₂, Hf₀.₅Zr₀.₅O₂ and ZrO₂ on one electrode, beyond the usual shift between those films, 30% of the barriers differed by over 0.25 eV (14% of their mean), and the worst by 2.5 eV, which can reverse the change on switching. So such a difference may come from the face that was found, and not from the film or electrode."], "members": [{"member": "AlN", "note": "Its cell has 8 Å², with an electrode strained by up to 4%. The film is reconstructed at the face that the polarisation points towards, which can move a barrier by several tenths of an eV. It has doubts on spin.", "HSE06's edges on r²SCAN+rVV10's line-up": 2.58}, {"member": "Al₀.₆₇Sc₀.₃₃N", "note": "Its cell has 28 Å², with an electrode strained by up to 6%.", "HSE06's edges on r²SCAN+rVV10's line-up": 2.09}]}, {"quantity": "the electron barrier at the top electrode, with the polarisation pointing towards it, in eV", "methods_and_checks": ["Each is a shorted, periodic stack at 0 K, relaxed in r²SCAN+rVV10 in VASP from one domain, with interfaces that the learned potential PET-MAD proposed. The other methods are single points on that structure. The electrodes are strained onto the film, by amounts and in cells that can differ between members. An alloy is one ordered arrangement. A stack with an electrode of pure Fe, Co or Ni has collinear spin, and any other has no spin, even if it's magnetic. A barrier is the distance from the Fermi level to the film's band edge, extrapolated to its outermost cations along the straight line of the electrostatic potential at its middle's atoms, whose slope is the field. In a polar (001) fluorite that line is fitted with a tail from each face, which falls to 31% a plane, so its field is the one that the middle would have without the faces' distortions. These ideal interfaces miss our marks against measured ones, which are rough, oxidised and full of defects. Our 52 barriers with HSE06's edges are a mean of 0.6 eV (28%) off, counting three that we couldn't calculate as wholly wrong, and their changes between electrodes 0.47 eV (94%), with 71% of signs right. In GaN the Fermi level always came out too near the valence band, by up to 1.2 eV. In our own tests, HSE06 in the whole stack differed from its edges alone by a mean of 0.15 eV, and by up to 0.7 (25%). An electrode twice as thick moved two stacks' barriers by up to 0.07 eV (3%), and Quantum ESPRESSO matched VASP's PBEsol barriers to a mean of 0.01 eV (under 1%). Faces of nearly the same energy can have very different barriers, and the search can miss a lower one. Between HfO₂, Hf₀.₅Zr₀.₅O₂ and ZrO₂ on one electrode, beyond the usual shift between those films, 30% of the barriers differed by over 0.25 eV (14% of their mean), and the worst by 2.5 eV, which can reverse the change on switching. So such a difference may come from the face that was found, and not from the film or electrode."], "members": [{"member": "AlN", "note": "Its cell has 8 Å², with an electrode strained by up to 4%. The film is reconstructed at the face that the polarisation points towards, which can move a barrier by several tenths of an eV. It has doubts on spin.", "r²SCAN+rVV10": 2.49, "PBEsol": 2.08, "LDA": 2.19, "RPBE": 2.17, "TASK": 3.25}, {"member": "Al₀.₆₇Sc₀.₃₃N", "note": "Its cell has 28 Å², with an electrode strained by up to 6%.", "r²SCAN+rVV10": 1.76, "PBEsol": 1.47, "LDA": 1.42, "RPBE": 1.59, "TASK": 2.1}], "agreement": {"margin": 0.05, "all methods": {"on_each_member's_sign": {"agree": 2, "disagree": 0}, "on_each_pair's_order": {"agree": 1, "disagree": 0}}, "PBEsol against r²SCAN+rVV10": {"on_each_member's_sign": {"agree": 2, "disagree": 0}, "on_each_pair's_order": {"agree": 1, "disagree": 0}, "mean_difference": -0.35, "mean_absolute_difference_as_percent_of_the_mean_size": 16.5, "mean_absolute_difference_in_changes_between_members_as_percent_of_their_mean_size": 16.4}, "LDA against r²SCAN+rVV10": {"on_each_member's_sign": {"agree": 2, "disagree": 0}, "on_each_pair's_order": {"agree": 1, "disagree": 0}, "mean_difference": -0.32, "mean_absolute_difference_as_percent_of_the_mean_size": 15.1, "mean_absolute_difference_in_changes_between_members_as_percent_of_their_mean_size": 5.5}, "RPBE against r²SCAN+rVV10": {"on_each_member's_sign": {"agree": 2, "disagree": 0}, "on_each_pair's_order": {"agree": 1, "disagree": 0}, "mean_difference": -0.245, "mean_absolute_difference_as_percent_of_the_mean_size": 11.5, "mean_absolute_difference_in_changes_between_members_as_percent_of_their_mean_size": 20.5}, "TASK against r²SCAN+rVV10": {"on_each_member's_sign": {"agree": 2, "disagree": 0}, "on_each_pair's_order": {"agree": 1, "disagree": 0}, "mean_difference": 0.55, "mean_absolute_difference_as_percent_of_the_mean_size": 25.9, "mean_absolute_difference_in_changes_between_members_as_percent_of_their_mean_size": 57.5}}}, {"quantity": "the electron barrier at the top electrode, with the polarisation pointing away from it, with HSE06's band edges, in eV", "methods_and_checks": ["Each is a shorted, periodic stack at 0 K, relaxed in r²SCAN+rVV10 in VASP from one domain, with interfaces that the learned potential PET-MAD proposed. The other methods are single points on that structure. The electrodes are strained onto the film, by amounts and in cells that can differ between members. An alloy is one ordered arrangement. A stack with an electrode of pure Fe, Co or Ni has collinear spin, and any other has no spin, even if it's magnetic. A barrier is the distance from the Fermi level to the film's band edge, extrapolated to its outermost cations along the straight line of the electrostatic potential at its middle's atoms, whose slope is the field. In a polar (001) fluorite that line is fitted with a tail from each face, which falls to 31% a plane, so its field is the one that the middle would have without the faces' distortions. The values with HSE06's edges are r²SCAN+rVV10's, moved by HSE06's shift of the edge in the film's bulk, so for one bulk their changes are r²SCAN+rVV10's own. These ideal interfaces miss our marks against measured ones, which are rough, oxidised and full of defects. Our 52 barriers with HSE06's edges are a mean of 0.6 eV (28%) off, counting three that we couldn't calculate as wholly wrong, and their changes between electrodes 0.47 eV (94%), with 71% of signs right. In GaN the Fermi level always came out too near the valence band, by up to 1.2 eV. In our own tests, HSE06 in the whole stack differed from its edges alone by a mean of 0.15 eV, and by up to 0.7 (25%). An electrode twice as thick moved two stacks' barriers by up to 0.07 eV (3%), and Quantum ESPRESSO matched VASP's PBEsol barriers to a mean of 0.01 eV (under 1%). Faces of nearly the same energy can have very different barriers, and the search can miss a lower one. Between HfO₂, Hf₀.₅Zr₀.₅O₂ and ZrO₂ on one electrode, beyond the usual shift between those films, 30% of the barriers differed by over 0.25 eV (14% of their mean), and the worst by 2.5 eV, which can reverse the change on switching. So such a difference may come from the face that was found, and not from the film or electrode."], "members": [{"member": "AlN", "note": "Its cell has 8 Å², with an electrode strained by up to 4%. The film is reconstructed at the face that the polarisation points towards, which can move a barrier by several tenths of an eV. It has doubts on spin.", "HSE06's edges on r²SCAN+rVV10's line-up": 2.21}, {"member": "Al₀.₆₇Sc₀.₃₃N", "note": "Its cell has 28 Å², with an electrode strained by up to 6%.", "HSE06's edges on r²SCAN+rVV10's line-up": 1.02}]}, {"quantity": "the electron barrier at the top electrode, with the polarisation pointing away from it, in eV", "methods_and_checks": ["Each is a shorted, periodic stack at 0 K, relaxed in r²SCAN+rVV10 in VASP from one domain, with interfaces that the learned potential PET-MAD proposed. The other methods are single points on that structure. The electrodes are strained onto the film, by amounts and in cells that can differ between members. An alloy is one ordered arrangement. A stack with an electrode of pure Fe, Co or Ni has collinear spin, and any other has no spin, even if it's magnetic. A barrier is the distance from the Fermi level to the film's band edge, extrapolated to its outermost cations along the straight line of the electrostatic potential at its middle's atoms, whose slope is the field. In a polar (001) fluorite that line is fitted with a tail from each face, which falls to 31% a plane, so its field is the one that the middle would have without the faces' distortions. These ideal interfaces miss our marks against measured ones, which are rough, oxidised and full of defects. Our 52 barriers with HSE06's edges are a mean of 0.6 eV (28%) off, counting three that we couldn't calculate as wholly wrong, and their changes between electrodes 0.47 eV (94%), with 71% of signs right. In GaN the Fermi level always came out too near the valence band, by up to 1.2 eV. In our own tests, HSE06 in the whole stack differed from its edges alone by a mean of 0.15 eV, and by up to 0.7 (25%). An electrode twice as thick moved two stacks' barriers by up to 0.07 eV (3%), and Quantum ESPRESSO matched VASP's PBEsol barriers to a mean of 0.01 eV (under 1%). Faces of nearly the same energy can have very different barriers, and the search can miss a lower one. Between HfO₂, Hf₀.₅Zr₀.₅O₂ and ZrO₂ on one electrode, beyond the usual shift between those films, 30% of the barriers differed by over 0.25 eV (14% of their mean), and the worst by 2.5 eV, which can reverse the change on switching. So such a difference may come from the face that was found, and not from the film or electrode."], "members": [{"member": "AlN", "note": "Its cell has 8 Å², with an electrode strained by up to 4%. The film is reconstructed at the face that the polarisation points towards, which can move a barrier by several tenths of an eV. It has doubts on spin.", "r²SCAN+rVV10": 2.11, "PBEsol": 1.81, "LDA": 1.93, "RPBE": 1.85, "TASK": 2.72}, {"member": "Al₀.₆₇Sc₀.₃₃N", "note": "Its cell has 28 Å², with an electrode strained by up to 6%.", "r²SCAN+rVV10": 0.68, "PBEsol": 0.52, "LDA": 0.49, "RPBE": 0.6, "TASK": 0.93}], "agreement": {"margin": 0.05, "all methods": {"on_each_member's_sign": {"agree": 2, "disagree": 0}, "on_each_pair's_order": {"agree": 1, "disagree": 0}}, "PBEsol against r²SCAN+rVV10": {"on_each_member's_sign": {"agree": 2, "disagree": 0}, "on_each_pair's_order": {"agree": 1, "disagree": 0}, "mean_difference": -0.23, "mean_absolute_difference_as_percent_of_the_mean_size": 16.5, "mean_absolute_difference_in_changes_between_members_as_percent_of_their_mean_size": 9.8}, "LDA against r²SCAN+rVV10": {"on_each_member's_sign": {"agree": 2, "disagree": 0}, "on_each_pair's_order": {"agree": 1, "disagree": 0}, "mean_difference": -0.185, "mean_absolute_difference_as_percent_of_the_mean_size": 13.3, "mean_absolute_difference_in_changes_between_members_as_percent_of_their_mean_size": 0.7}, "RPBE against r²SCAN+rVV10": {"on_each_member's_sign": {"agree": 2, "disagree": 0}, "on_each_pair's_order": {"agree": 1, "disagree": 0}, "mean_difference": -0.17, "mean_absolute_difference_as_percent_of_the_mean_size": 12.2, "mean_absolute_difference_in_changes_between_members_as_percent_of_their_mean_size": 12.6}, "TASK against r²SCAN+rVV10": {"on_each_member's_sign": {"agree": 2, "disagree": 0}, "on_each_pair's_order": {"agree": 1, "disagree": 0}, "mean_difference": 0.43, "mean_absolute_difference_as_percent_of_the_mean_size": 30.8, "mean_absolute_difference_in_changes_between_members_as_percent_of_their_mean_size": 25.2}}}, {"quantity": "the upward polarisation in the film's middle, as a share of the bulk's at the same strain, after relaxing from the upward state", "methods_and_checks": ["Each is a shorted, periodic stack at 0 K, relaxed in r²SCAN+rVV10 in VASP from one domain, with interfaces that the learned potential PET-MAD proposed. The other methods are single points on that structure. The electrodes are strained onto the film, by amounts and in cells that can differ between members. An alloy is one ordered arrangement. A stack with an electrode of pure Fe, Co or Ni has collinear spin, and any other has no spin, even if it's magnetic. The barriers' changes on switching also miss our mark. Eight are a mean of 0.7 eV (130%) from measured ones, which is worse than guessing no change. SrRuO₃'s screening length on BaTiO₃ is 2.1 and 3.4 times two measured ones. An electrode twice as thick moved two stacks' changes by 0.05 eV (14 and 10%). Faces of nearly the same energy can have very different barriers, and the search can miss a lower one. Between HfO₂, Hf₀.₅Zr₀.₅O₂ and ZrO₂ on one electrode, beyond the usual shift between those films, 30% of the barriers differed by over 0.25 eV (14% of their mean), and the worst by 2.5 eV, which can reverse the change on switching. So such a difference may come from the face that was found, and not from the film or electrode."], "members": [{"member": "AlN", "note": "Its cell has 8 Å², with an electrode strained by up to 4%. The film is reconstructed at the face that the polarisation points towards, which can move a barrier by several tenths of an eV. It has doubts on spin.", "r²SCAN+rVV10": 1.0}, {"member": "Al₀.₆₇Sc₀.₃₃N", "note": "Its cell has 28 Å², with an electrode strained by up to 6%.", "r²SCAN+rVV10": 1.04}]}, {"quantity": "the top electrode's electron barrier with the polarisation pointing away from it, less that with it pointing towards it, in eV", "methods_and_checks": ["Each is a shorted, periodic stack at 0 K, relaxed in r²SCAN+rVV10 in VASP from one domain, with interfaces that the learned potential PET-MAD proposed. The other methods are single points on that structure. The electrodes are strained onto the film, by amounts and in cells that can differ between members. An alloy is one ordered arrangement. A stack with an electrode of pure Fe, Co or Ni has collinear spin, and any other has no spin, even if it's magnetic. A barrier is the distance from the Fermi level to the film's band edge, extrapolated to its outermost cations along the straight line of the electrostatic potential at its middle's atoms, whose slope is the field. In a polar (001) fluorite that line is fitted with a tail from each face, which falls to 31% a plane, so its field is the one that the middle would have without the faces' distortions. A cubic electrode on a perovskite starts from one registry in both polarities, and otherwise each polarity has its own lowest interfaces. A change in their bonding can outweigh the imperfect screening, and reverse the sign. The barriers' changes on switching also miss our mark. Eight are a mean of 0.7 eV (130%) from measured ones, which is worse than guessing no change. SrRuO₃'s screening length on BaTiO₃ is 2.1 and 3.4 times two measured ones. An electrode twice as thick moved two stacks' changes by 0.05 eV (14 and 10%). Faces of nearly the same energy can have very different barriers, and the search can miss a lower one. Between HfO₂, Hf₀.₅Zr₀.₅O₂ and ZrO₂ on one electrode, beyond the usual shift between those films, 30% of the barriers differed by over 0.25 eV (14% of their mean), and the worst by 2.5 eV, which can reverse the change on switching. So such a difference may come from the face that was found, and not from the film or electrode."], "members": [{"member": "AlN", "note": "Its cell has 8 Å², with an electrode strained by up to 4%. The film is reconstructed at the face that the polarisation points towards, which can move a barrier by several tenths of an eV. It has doubts on spin.", "r²SCAN+rVV10": -0.38, "PBEsol": -0.27, "LDA": -0.25, "RPBE": -0.33, "TASK": -0.53}, {"member": "Al₀.₆₇Sc₀.₃₃N", "note": "Its cell has 28 Å², with an electrode strained by up to 6%.", "r²SCAN+rVV10": -1.07, "PBEsol": -0.95, "LDA": -0.93, "RPBE": -0.99, "TASK": -1.17}], "agreement": {"margin": 0.05, "all methods": {"on_each_member's_sign": {"agree": 2, "disagree": 0}, "on_each_pair's_order": {"agree": 1, "disagree": 0}}, "PBEsol against r²SCAN+rVV10": {"on_each_member's_sign": {"agree": 2, "disagree": 0}, "on_each_pair's_order": {"agree": 1, "disagree": 0}, "mean_difference": 0.115, "mean_absolute_difference_as_percent_of_the_mean_size": 15.9, "mean_absolute_difference_in_changes_between_members_as_percent_of_their_mean_size": 1.4}, "LDA against r²SCAN+rVV10": {"on_each_member's_sign": {"agree": 2, "disagree": 0}, "on_each_pair's_order": {"agree": 1, "disagree": 0}, "mean_difference": 0.135, "mean_absolute_difference_as_percent_of_the_mean_size": 18.6, "mean_absolute_difference_in_changes_between_members_as_percent_of_their_mean_size": 1.4}, "RPBE against r²SCAN+rVV10": {"on_each_member's_sign": {"agree": 2, "disagree": 0}, "on_each_pair's_order": {"agree": 1, "disagree": 0}, "mean_difference": 0.065, "mean_absolute_difference_as_percent_of_the_mean_size": 9.0, "mean_absolute_difference_in_changes_between_members_as_percent_of_their_mean_size": 4.3}, "TASK against r²SCAN+rVV10": {"on_each_member's_sign": {"agree": 2, "disagree": 0}, "on_each_pair's_order": {"agree": 1, "disagree": 0}, "mean_difference": -0.125, "mean_absolute_difference_as_percent_of_the_mean_size": 17.2, "mean_absolute_difference_in_changes_between_members_as_percent_of_their_mean_size": 7.2}}}, {"quantity": "the top electrode's effective screening length, in Å", "methods_and_checks": ["Each is a shorted, periodic stack at 0 K, relaxed in r²SCAN+rVV10 in VASP from one domain, with interfaces that the learned potential PET-MAD proposed. The other methods are single points on that structure. The electrodes are strained onto the film, by amounts and in cells that can differ between members. An alloy is one ordered arrangement. A stack with an electrode of pure Fe, Co or Ni has collinear spin, and any other has no spin, even if it's magnetic. A barrier is the distance from the Fermi level to the film's band edge, extrapolated to its outermost cations along the straight line of the electrostatic potential at its middle's atoms, whose slope is the field. In a polar (001) fluorite that line is fitted with a tail from each face, which falls to 31% a plane, so its field is the one that the middle would have without the faces' distortions. The effective screening length is ε₀ times the barrier's change on switching, over the displacement field's. A cubic electrode on a perovskite starts from one registry in both polarities, and otherwise each polarity has its own lowest interfaces. A change in their bonding can outweigh the imperfect screening, and reverse the sign. The barriers' changes on switching also miss our mark. Eight are a mean of 0.7 eV (130%) from measured ones, which is worse than guessing no change. SrRuO₃'s screening length on BaTiO₃ is 2.1 and 3.4 times two measured ones. An electrode twice as thick moved two stacks' changes by 0.05 eV (14 and 10%). Faces of nearly the same energy can have very different barriers, and the search can miss a lower one. Between HfO₂, Hf₀.₅Zr₀.₅O₂ and ZrO₂ on one electrode, beyond the usual shift between those films, 30% of the barriers differed by over 0.25 eV (14% of their mean), and the worst by 2.5 eV, which can reverse the change on switching. So such a difference may come from the face that was found, and not from the film or electrode."], "members": [{"member": "AlN", "note": "Its cell has 8 Å², with an electrode strained by up to 4%. The film is reconstructed at the face that the polarisation points towards, which can move a barrier by several tenths of an eV. It has doubts on spin.", "r²SCAN+rVV10": -0.012}, {"member": "Al₀.₆₇Sc₀.₃₃N", "note": "Its cell has 28 Å², with an electrode strained by up to 6%.", "r²SCAN+rVV10": -0.042}]}, {"quantity": "the field along the polarisation, in MV/cm", "methods_and_checks": ["Each is a shorted, periodic stack at 0 K, relaxed in r²SCAN+rVV10 in VASP from one domain, with interfaces that the learned potential PET-MAD proposed. The other methods are single points on that structure. The electrodes are strained onto the film, by amounts and in cells that can differ between members. An alloy is one ordered arrangement. A stack with an electrode of pure Fe, Co or Ni has collinear spin, and any other has no spin, even if it's magnetic. A barrier is the distance from the Fermi level to the film's band edge, extrapolated to its outermost cations along the straight line of the electrostatic potential at its middle's atoms, whose slope is the field. In a polar (001) fluorite that line is fitted with a tail from each face, which falls to 31% a plane, so its field is the one that the middle would have without the faces' distortions. A cubic electrode on a perovskite starts from one registry in both polarities, and otherwise each polarity has its own lowest interfaces. A change in their bonding can outweigh the imperfect screening, and reverse the sign. The barriers' changes on switching also miss our mark. Eight are a mean of 0.7 eV (130%) from measured ones, which is worse than guessing no change. SrRuO₃'s screening length on BaTiO₃ is 2.1 and 3.4 times two measured ones. An electrode twice as thick moved two stacks' changes by 0.05 eV (14 and 10%). Faces of nearly the same energy can have very different barriers, and the search can miss a lower one. Between HfO₂, Hf₀.₅Zr₀.₅O₂ and ZrO₂ on one electrode, beyond the usual shift between those films, 30% of the barriers differed by over 0.25 eV (14% of their mean), and the worst by 2.5 eV, which can reverse the change on switching. So such a difference may come from the face that was found, and not from the film or electrode."], "members": [{"member": "AlN", "note": "Its cell has 8 Å², with an electrode strained by up to 4%. The film is reconstructed at the face that the polarisation points towards, which can move a barrier by several tenths of an eV. It has doubts on spin.", "r²SCAN+rVV10": 1.37, "PBEsol": 0.99, "LDA": 0.92, "RPBE": 1.19, "TASK": 1.95}, {"member": "Al₀.₆₇Sc₀.₃₃N", "note": "Its cell has 28 Å², with an electrode strained by up to 6%.", "r²SCAN+rVV10": 3.91, "PBEsol": 3.47, "LDA": 3.38, "RPBE": 3.62, "TASK": 4.26}], "agreement": {"margin": 0.3, "all methods": {"on_each_member's_sign": {"agree": 2, "disagree": 0}, "on_each_pair's_order": {"agree": 1, "disagree": 0}}, "PBEsol against r²SCAN+rVV10": {"on_each_member's_sign": {"agree": 2, "disagree": 0}, "on_each_pair's_order": {"agree": 1, "disagree": 0}, "mean_difference": -0.41, "mean_absolute_difference_as_percent_of_the_mean_size": 15.5, "mean_absolute_difference_in_changes_between_members_as_percent_of_their_mean_size": 2.4}, "LDA against r²SCAN+rVV10": {"on_each_member's_sign": {"agree": 2, "disagree": 0}, "on_each_pair's_order": {"agree": 1, "disagree": 0}, "mean_difference": -0.49, "mean_absolute_difference_as_percent_of_the_mean_size": 18.6, "mean_absolute_difference_in_changes_between_members_as_percent_of_their_mean_size": 3.1}, "RPBE against r²SCAN+rVV10": {"on_each_member's_sign": {"agree": 2, "disagree": 0}, "on_each_pair's_order": {"agree": 1, "disagree": 0}, "mean_difference": -0.235, "mean_absolute_difference_as_percent_of_the_mean_size": 8.9, "mean_absolute_difference_in_changes_between_members_as_percent_of_their_mean_size": 4.3}, "TASK against r²SCAN+rVV10": {"on_each_member's_sign": {"agree": 2, "disagree": 0}, "on_each_pair's_order": {"agree": 1, "disagree": 0}, "mean_difference": 0.465, "mean_absolute_difference_as_percent_of_the_mean_size": 17.6, "mean_absolute_difference_in_changes_between_members_as_percent_of_their_mean_size": 9.1}}}]}